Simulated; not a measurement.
{"formula": "MgZrIn2", "space_group": "Cmmm", "property": "orbital make-up of the electronic states", "method": {"name": "r²SCAN, with Löwdin's projections of the states", "program": "our DFT code", "known_error": "In our tests on 61 crystals, our DFT code and VASP agreed within 0.05 eV on a centre and 1 point on a share nine times in ten, but another choice of orbitals often changes a share by 10 to 60% of itself, and typically moves a centre by 0.1 eV, or by 0.3 for an early metal's d and 0.7 for a metal's p."}, "notes": ["Our DFT code projects the states on free atoms' orbitals, made orthogonal by Löwdin's method, and our own script averages over energy, so counts and shares are approximate.", "A shell's centre is the mean energy of the middle 80% of its filled states, over all its element's atoms, and its marks are the means around their 10% and 90% points. Its count includes its share of the bonds, so a formally empty shell has one too.", "Energies are from the Fermi level, and states are counted down to −17 eV. A shell may have gaps between its marks, so its centre is a mean and needn't be a level. Weight in a distant band can pull a mark far out, and the centre too.", "Densities of states are of both spins, and are converged to about 5%, except beside narrow peaks and in dips. Those at the Fermi level are averaged over about 0.1 eV, so beside a steep edge they take in its tail.", "The rest of the states lies in shells that aren't named, such as most elements' outer s, or in no orbital, as between the atoms. Most metals' empty p shells aren't projected on, so their neighbours' counts and shares take in part of that weight.", "These states are calculated without spin–orbit coupling, which would split In 5p."], "structure": {"cell": {"a": 6.312, "b": 8.858, "c": 3.145}, "sites": [["Mg", "2a", 0, 0, 0], ["Zr", "2b", 0.5, 0, 0], ["In", "4f", 0.25, 0.25, 0.5]], "relaxed_in": "r²SCAN", "starting_structure": "a calculated one from the Alexandria database"}, "values": {"filled_shells": {"Zr 4d": {"electrons_per_atom": 3.3, "centre_eV": -1.55, "lower_mark_eV": -4.7, "upper_mark_eV": -0.3}, "In 5s": {"electrons_per_atom": 1.2, "centre_eV": -5.9, "lower_mark_eV": -8.4, "upper_mark_eV": -2.4}, "In 5p": {"electrons_per_atom": 2.5, "centre_eV": -2.93, "lower_mark_eV": -6.7, "upper_mark_eV": -0.8}}, "states_at_the_fermi_level_per_eV_per_atom": 0.37, "mean_states_per_eV_per_atom_in_ranges_from_the_fermi_level": {"−1.5 to 0 eV": 0.56, "−0.3 to 0 eV": 0.45, "0 to 0.3 eV": 0.32, "0 to 1.5 eV": 0.5}, "shares_at_the_fermi_level_percent": {"Zr 4d": 61, "In 5p": 25, "In 5s": 3, "the rest": 12}, "states_at_the_fermi_level_per_eV_per_atom_of_its_element": {"Zr 4d": 0.91, "In 5s": 0.023, "In 5p": 0.18}}, "ground_state": {"method": "r²SCAN", "program": "our DFT code", "energy_above_hull_meV_per_atom": 71, "magnetic_order": "none"}, "notes_on_the_results": {"notes": ["Within 1.5 eV of the Fermi level the density of states, per eV and atom and averaged over about 0.1 eV, is highest (0.76) at +1.10 eV. Within 1.5 eV of the Fermi level it is lowest (0.26) at +0.30 eV.", "The remaining notes are on the crystal's structure and ground state.", "The crystal lies 71 meV per atom above another structure of this formula, one from Alexandria in space group P4/mmm."]}, "run_times": {"this_property": ["Our DFT code, r²SCAN single point with density of states (4 atoms, 539 k-points, 3,549-point k-mesh for the density of states): 24 s on 4 vCPUs (Intel Xeon)."]}}